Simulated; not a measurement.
{"formula": "Ti2Cr4Ge3C3", "space_group": "C2/c", "property": "orbital make-up of the electronic states", "method": {"name": "r²SCAN, with Löwdin's projections of the states", "program": "our DFT code", "known_error": "In our tests on 61 crystals, our DFT code and VASP agreed within 0.05 eV on a centre and 1 point on a share nine times in ten, but another choice of orbitals often changes a share by 10 to 60% of itself, and typically moves a centre by 0.1 eV, or by 0.3 for an early metal's d and 0.7 for a metal's p."}, "notes": ["Our DFT code projects the states on free atoms' orbitals, made orthogonal by Löwdin's method, and our own script averages over energy, so counts and shares are approximate.", "A shell's centre is the mean energy of the middle 80% of its filled states, over all its element's atoms, and its marks are the means around their 10% and 90% points. Its count includes its share of the bonds, so a formally empty shell has one too.", "Energies are from the Fermi level, and states are counted down to −17 eV. A shell may have gaps between its marks, so its centre is a mean and needn't be a level. Weight in a distant band can pull a mark far out, and the centre too.", "Densities of states are of both spins, and are converged to about 5%, except beside narrow peaks and in dips. Those at the Fermi level are averaged over about 0.1 eV, so beside a steep edge they take in its tail.", "The rest of the states lies in shells that aren't named, such as most elements' outer s, or in no orbital, as between the atoms. Most metals' empty p shells aren't projected on, so their neighbours' counts and shares take in part of that weight.", "The remaining notes are on the crystal's structure and ground state.", "r²SCAN puts the magnetic metals Cr, Fe and Co too low in energy beside many of their compounds, so one that has been made can seem unstable, most of all where that element is among its competing phases.", "r²SCAN can give a metal moments that are too large, or that the real one lacks, and can choose the wrong order."], "values": {"filled_shells": {"Ti 3d": {"electrons_per_atom": 2.9, "centre_eV": -3.05, "lower_mark_eV": null, "upper_mark_eV": -0.6}, "Cr 3d": {"electrons_per_atom": 5.0, "centre_eV": -2.82, "lower_mark_eV": -6.5, "upper_mark_eV": -0.7}, "Ge 4s": {"electrons_per_atom": 1.4, "centre_eV": -9.11, "lower_mark_eV": -11.8, "upper_mark_eV": -4.6}, "Ge 4p": {"electrons_per_atom": 2.8, "centre_eV": -3.83, "lower_mark_eV": null, "upper_mark_eV": -1.3}, "C 2p": {"electrons_per_atom": 3.3, "centre_eV": -4.51, "lower_mark_eV": -6.1, "upper_mark_eV": -2.5}}, "states_at_the_fermi_level_per_eV_per_atom": 0.57, "mean_states_per_eV_per_atom_in_ranges_from_the_fermi_level": {"−1.5 to 0 eV": 0.51, "−0.3 to 0 eV": 0.45, "0 to 0.3 eV": 0.65, "0 to 1.5 eV": 0.7}, "shares_at_the_fermi_level_percent": {"Cr 3d": 62, "Ti 3d": 22, "Ge 4p": 10, "C 2p": 3, "Ge 4s": 1, "the rest": 2}, "states_at_the_fermi_level_per_eV_per_atom_of_its_element": {"Ti 3d": 0.76, "Cr 3d": 1.06, "Ge 4s": 0.018, "Ge 4p": 0.24, "C 2p": 0.072}}, "structure": {"cell": {"a": 9.062, "b": 5.23, "c": 12.547, "beta": 103.98}, "sites": [["Ti", "8f", 0.0503, 0.0828, 0.9026], ["Cr", "8f", 0.1116, 0.4155, 0.0845], ["Cr", "8f", 0.2226, 0.417, 0.4154], ["Ge", "4e", 0, 0.5519, 0.25], ["Ge", "8f", 0.1824, 0.099, 0.2496], ["C", "4c", 0.25, 0.25, 0], ["C", "8f", 0.0839, 0.2517, 0.4999]], "relaxed_in": "r²SCAN", "starting_structure": "a calculated one from the Open Quantum Materials Database"}, "ground_state": {"method": "r²SCAN", "program": "our DFT code", "energy_above_hull_meV_per_atom": 4, "magnetic_order": "antiferromagnetic"}, "notes_on_the_results": {"notes": ["Part of Ti 3d lies far down, among the s bands, which pull its lower mark down to −7.8 eV, so that isn't given as a value.", "Part of Ge 4p lies far down, among the s bands, which pull its lower mark down to −8.5 eV, so that isn't given as a value.", "Within 1.5 eV of the Fermi level the density of states, per eV and atom and averaged over about 0.1 eV, is highest (0.89) at +1.15 eV. Within 1.5 eV of the Fermi level it is lowest (0.30) at −0.60 eV."]}, "run_times": {"this_property": ["Our DFT code, r²SCAN single point with density of states (24 atoms, 8×8×8 k-mesh, 15×15×15 k-mesh for the density of states, spin-polarised): 19 min on 16 vCPUs (AMD EPYC)."]}}